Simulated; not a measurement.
{"formula": "RbEu2I5", "space_group": "P2_1/c", "property": "refractive index and optical absorption", "method": {"name": "r²SCAN+rVV10 by independent particles, moved to HSE06's gap, without excitons, local fields, phonons or spin–orbit coupling", "program": "dft", "known_error": "We have no test on magnets, and in our tests on 54 other crystals with direct gaps over 1.2 eV, it missed the refractive index measured below the gap by 3% on average."}, "notes": ["Spin–orbit coupling, which is left out, narrows the band gap by an estimated 0.31 eV, and may move the onsets by as much.", "The onsets share the error of HSE06's gap. In our tests on three rock-salt chalcogenides of divalent europium, HSE06's gap was 1 to 1.5 eV narrower than the measured one, and we have no test on its other compounds.", "The remaining notes are on the crystal's structure and ground state.", "r²SCAN can make the volume of a compound of divalent Eu 5% too small.", "r²SCAN puts europium's filled 4f states too high, so the real gap may be much wider than r²SCAN's.", "With spin–orbit coupling a gap in r²SCAN+rVV10 is usually too narrow, so it needn't be nearer the real one than the gap without.", "r²SCAN+rVV10 can choose the wrong magnetic order, or give one to a crystal that really has none."], "caution": "Some of these results are doubtful; see the notes after them.", "values": {"refractive_index_at_long_wavelengths": 1.92, "electronic_permittivity": 3.69, "refractive_index_at_589_nm": 1.97, "birefringence_at_long_wavelengths": 0.002, "birefringence_at_589_nm": 0.004, "abbe_number": 27, "onset_of_direct_absorption_at_1_per_μm_eV": 3.68, "onset_above_band_gap_eV": 0.16, "onset_of_direct_absorption_at_10_per_μm_eV": 4.06, "direct_absorption_at_589_nm_per_μm": 0, "efficiency_of_an_ideal_solar_cell_0.5_μm_thick_by_direct_absorption_percent": 0.7}, "structure": {"cell": {"a": 9.98, "b": 8.929, "c": 14.092, "beta": 90.26}, "sites": [["Rb", "4e", 0.0067, 0.0557, 0.332], ["Eu", "4e", 0.2516, 0.5763, 0.4933], ["Eu", "4e", 0.4977, 0.5295, 0.1801], ["I", "4e", 0.0405, 0.1781, 0.0803], ["I", "4e", 0.2699, 0.6868, 0.7184], ["I", "4e", 0.2804, 0.1617, 0.8155], ["I", "4e", 0.2845, 0.5417, 0.9979], ["I", "4e", 0.4573, 0.1639, 0.0969]], "relaxed_in": "r²SCAN+rVV10", "starting_structure": "a calculated one from the Materials Project"}, "ground_state": {"method": "r²SCAN+rVV10", "program": "dft", "energy_above_hull_meV_per_atom": 0, "magnetic_order": "ferromagnetic", "kind_of_order_is_decided_in_this_method": false}, "notes_on_the_results": {"notes": ["Every transition is moved up by 2.11 eV, which makes the least direct gap 3.53 eV, as in HSE06. That is also its band gap, to within 0.02 eV.", "The transition across r²SCAN+rVV10's least direct gap, at Γ, is forbidden or nearly so: its Kane energy 2|p|²/m is under 0.01 eV. The first transition at that point whose mean Kane energy is 1 eV or more lies 2.89 eV higher.", "The polarisations' onsets lie close together: their spread, from where one reaches 1 per μm to where all do, is 0.04 eV.", "Up to 11 eV, the mean ε₂, smoothed by 0.1 eV, has peaks of 0.92 at 4.1 eV and 7.8 at 8.4 eV.", "The shift exceeds the gap that it corrects, so the strength of the absorption near the edge is uncertain. Where that absorption is strong, the index is uncertain too, even at long wavelengths. In a magnet one shift for all transitions is crude, and those within an ion's own shell, which colour many such crystals, are missing. If p, d or f levels of I form a band edge, spin–orbit coupling mixes them, which can brighten a weak or forbidden transition, though not one that parity forbids. r²SCAN+rVV10 misplaces the f levels of Eu, so the transitions from or to them are unreliable.", "The remaining notes are on the crystal's structure and ground state.", "The magnetic order is undecided, since the lowest states are too close to rank with confidence.", "The gap depends on the order: in r²SCAN+rVV10 and on the same k-points, another state, with opposed spins and no net moment, has a gap that is 0.05 eV wider.", "The ground state's band edges weren't searched for again with spin–orbit coupling, so its gap with that may be too wide."]}, "run_times": {"this_property": ["HSE06 single point with band energies (32 atoms, 4 k-points, bands at 1 k-point, spin-polarised): 74 s on 32 vCPUs (AMD EPYC).", "r²SCAN+rVV10 single point with independent-particle optics (32 atoms, 36 k-points, 18-point k-mesh for the optics, 589 bands, k·p interpolation between the k-points, spin-polarised): 4.3 min on 16 vCPUs (AMD EPYC).", "r²SCAN+rVV10 single point with independent-particle optics (32 atoms, 36 k-points, 1 k-point for the optics, 152 empty bands, spin-polarised): 4.0 min on 16 vCPUs (AMD EPYC).", "Together these used 2.9 vCPU-hours."]}}